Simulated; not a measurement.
{"step": "Rh(MeCp)(chd)* → Rh(cyclo[C(CH2)CHCHCHCH])(chd)* + H*", "abbreviations": {"MeCp": "methylcyclopentadienyl, C6H7", "chd": "1,3-cyclohexadiene, C6H8"}, "face": "Rh(100)", "about": "Part of a network of reactions for the thermal atomic layer deposition of Rh on itself. The slab was cut from the crystal at rev-vdW-DF2's lattice (a = 3.811 Å), and is 7.6 Å thick, with its lowest 60% of atoms held. In rev-vdW-DF2 its surface energy is 14% above that of the lowest face that was tried, (111). In rev-vdW-DF2's tests of this slab with Cl, CO and an adatom, a finer k-mesh than the energies' moved an energy of adsorption by up to 0.01 eV (0.6%), a wider cell (where the site was the same) by 0.007 eV (0.4%), and more held layers by 0.02 eV (1.1%), where the percentages are of those energies' mean size.", "method": "Plane-wave PAW DFT in our DFT code. rev-vdW-DF2 made the structures and vibrations, from starts that learned potentials proposed, and r²SCAN+rVV10, optB88-vdW and RPBE are single points on those structures. optB88-vdW is close kin to rev-vdW-DF2, so their agreement shows little, and RPBE has no dispersion, so it binds large fragments too weakly. A star marks what is adsorbed. Each fragment is alone in its cell on a clean face, where a film that grows is crowded and rough. Energies are electronic, with no zero-point energy unless they say so. The slab is Rh125, with its lowest 75 atoms held, in a cell of 1.82 nm² by 27.5 Å, with a dipole correction. Its k-mesh is 2×2 shifted for structures and 3×3 shifted for energies, which are extrapolated from a Gaussian smearing of 0.2 eV. Each energy had a search for lower electronic states. rev-vdW-DF2's also tested for a magnet, and the other methods have spin only where it found one. Wavenumbers are with the slab held still, so by the reduced mass the stretch of a bond to one of its atoms is too low, by up to about half where that atom is much the lighter. Reactants and products are each at their lowest found, and apart, from runs that aren't among those timed here. For a metal complex that any cycle doses, a whole silane, H2, O2, O3 and N2O, that is only among the forms in which it lands from the gas. Free molecules and solids were relaxed in rev-vdW-DF2 too, in cells and meshes of their own, and each method has one cutoff for them and the slab. Atoms count as bonded within 1.22 times the sum of their covalent radii plus 0.1 Å, and hollows of different stacking aren't told apart.", "search": "The learned potential PET-MAD began 18 scans and 40 guesses with the bonds half made, and refined the lowest, which it also tried at 24 other places. Another learned potential climbed from 32 copies of the lowest tops. DFT tried 3 of the lowest paths, and a lower one may exist. Moves between sites and conformers are taken to be faster than the step. One calculator jumped between all these structures, which is the likely cause of any warning on its trajectory's energy.", "known_errors": ["Against 15 barriers of small molecules on Ru, Rh, Ir and NiAl, derived from measurements (three are those of functionals that match molecular beams, one of them RPBE), the mean absolute error was 0.41 eV (46% of the mean size) in rev-vdW-DF2, 0.50 (55%) in r²SCAN+rVV10, 0.35 (39%) in optB88-vdW and 0.16 (18%) in RPBE. On average rev-vdW-DF2 put the 7 from the gas 0.56 eV (77%) too low, the 5 splittings on the surface 0.29 eV (31%) too low and the 3 recombinations 0.28 eV (22%) too high. In rev-vdW-DF2, 29 differences between them of over 0.2 eV (0.87 on average) were 58% off, and 86% had the right sign. So rev-vdW-DF2 missed our pass mark (0.2 eV and 25%, with differences under 50% off and 85% right in sign). RPBE met it. Trends between faces are barely tested. No measured case had a halogen, a precursor or a large ligand, or was on Mo or a silicide.", "In all 26 whole reactions that were checked against tabulated enthalpies (of metal halides, carbonyls and RuO₄), all four methods put the way from the gaseous precursor to the film too far uphill, by a mean 1.6 to 1.9 eV a molecule (47% to 57% of the mean size). Their spread doesn't show this error, and how it's shared among the steps is unknown.", "A random 162 steps were searched again on PET-MAD alone, about three times as hard and from another seed. In rev-vdW-DF2 its top was over 0.1 eV lower (about 14% of a typical barrier) in 24, and that much higher in 11. Only 10 of the lower ones were converged saddles that lead to the products, and those were at most 0.5 eV lower.", "As a test of the program alone, VASP made r²SCAN+rVV10 single points on the same structures for 1099 steps of smaller fragments without spin. Its barriers differed from our DFT code's by a mean 0.004 eV (0.6% of their mean size), and by at most 0.03."], "outcome": "The top is a saddle that was converged on DFT's forces, with a negative curvature along its mode. DFT relaxations from its two sides gave the structures before and after it. Those could stop at 0.05 eV/Å, so either may be a shelf and no true minimum.", "top_above_the_reactants_eV": {"rev-vdW-DF2": 0.34, "r²SCAN+rVV10": 0.31, "optB88-vdW": 0.42, "RPBE": 0.43, "range": "0.12 eV, 32% of their mean size (0.11 eV without RPBE)"}, "top_above_the_free_molecule_eV": {"rev-vdW-DF2": -1.41, "r²SCAN+rVV10": -1.88, "optB88-vdW": -1.31, "RPBE": 0.6, "range": "2.48 eV, 191% of their mean size (0.57 eV without RPBE)", "signs": "differ, but only by RPBE's"}, "reaction_energy_eV": {"rev-vdW-DF2": -3.13, "r²SCAN+rVV10": -3.48, "optB88-vdW": -3.04, "RPBE": -1.87, "range": "1.61 eV, 56% of their mean size (0.44 eV without RPBE)", "signs": "agree"}, "rates": {"about": "By transition-state theory, at kT/h over the highest in free energy of the top and the two sides, with no tunnelling, diffusion or count of equivalent paths. Where two fragments meet, a constant is per site, and is to be multiplied by both coverages. The adsorbate's atoms vibrate harmonically on a rigid slab, with imaginary modes and those under 50 cm⁻¹ raised to that, which understates the entropy of what is loosely bound.", "°C": [200, 300, 400], "forward": {"rev-vdW-DF2_zero_point_change_to_the_top_eV": -0.13, "rev-vdW-DF2_prefactor_over_the_top_at_300_°C_per_s": "2.8e+12", "log10_rate_constant_per_s": {"rev-vdW-DF2": [10.1, 10.6, 10.9], "r²SCAN+rVV10": [10.4, 10.8, 11.1], "optB88-vdW": [9.2, 9.8, 10.3], "RPBE": [9.1, 9.8, 10.2], "range": [1.3, 1.0, 0.9], "range_without_RPBE": [1.2, 1.0, 0.8]}}, "backward": {"rev-vdW-DF2_zero_point_change_to_the_top_eV": 0.04, "rev-vdW-DF2_prefactor_over_the_top_at_300_°C_per_s": "1.2e+14", "log10_rate_constant_per_s": {"rev-vdW-DF2": [-23.4, -16.8, -12.2], "r²SCAN+rVV10": [-26.8, -19.6, -14.5], "optB88-vdW": [-23.4, -16.8, -12.1], "RPBE": [-10.9, -6.5, -3.4], "range": [15.9, 13.1, 11.1], "range_without_RPBE": [3.4, 2.8, 2.4]}}, "from_the_gas": {"about": "Of an ideal gas that is trapped at every collision, and then either leaves or takes this step, on 15 sites a nm².", "collisions_per_site_and_s_at_10_Pa": [5000.0, 4500.0, 4200.0], "log10_chance_per_collision": {"rev-vdW-DF2": [0.0, 0.0, 0.0], "r²SCAN+rVV10": [0.0, 0.0, 0.0], "optB88-vdW": [0.0, 0.0, 0.0], "RPBE": [-10.0, -9.0, -8.3], "range": [10.0, 9.0, 8.3], "range_without_RPBE": [0.0, 0.0, 0.0]}}}, "in_rev-vdW-DF2": {"apart": {"Rh(MeCp)(chd)*": "C to 1 Rh (×5)", "Rh(cyclo[C(CH2)CHCHCHCH])(chd)*": "Rh to 4 Rh; C to 1 Rh (×7)", "H*": "H to 2 Rh"}, "along_the_path": {"before": {"eV_against_the_top_on_the_structures_mesh": -0.3, "parting_C2–H4_Å": 1.1, "bonded": "C to 1 Rh (×4); C to 2 Rh"}, "top": {"eV_against_the_top_on_the_structures_mesh": 0.0, "parting_C2–H4_Å": 1.41, "bonded": "C to 1 Rh (×6); H to 1 Rh"}, "after": {"eV_against_the_top_on_the_structures_mesh": -0.69, "parting_C2–H4_Å": 3.16, "bonded": "C to 1 Rh (×6); H to 2 Rh"}}, "at_the_top": {"bonds_to_the_slab_Å": {"C2–Rh(s)": [2.24], "H4–Rh(s)": [1.74], "C6–Rh(s)": [2.21], "C7–Rh(s)": [2.21], "C9–Rh(s)": [2.28], "C11–Rh(s)": [2.24], "C13–Rh(s)": [2.2]}, "own_bonds_Å": {"Rh1–C6": 2.44, "C2–C6": 1.46, "Rh1–C7": 2.37, "C6–C7": 1.48, "Rh1–C9": 2.26, "C7–C9": 1.48, "Rh1–C11": 2.27, "C9–C11": 1.47, "Rh1–C13": 2.39, "C6–C13": 1.49, "C11–C13": 1.48, "Rh1–C15": 2.11, "Rh1–C17": 2.11, "C15–C17": 1.43, "Rh1–C19": 2.13, "C17–C19": 1.43, "C19–C21": 1.51, "C21–C24": 1.54, "Rh1–C27": 2.14, "C15–C27": 1.43, "C24–C27": 1.51}, "bader_charge_e": 0.12, "bader_charges_e": {"Rh1": 0.46, "C2": -0.07, "C6": -0.09, "C7": -0.17, "C9": -0.16, "C11": -0.16, "C13": -0.16, "C15": -0.08, "C17": -0.08, "C19": -0.06, "C21": 0.06, "C24": 0.06, "C27": -0.06}, "work_function_eV": {"clean": 5.37, "with_it": 3.89}, "d_band_centre_of_the_bonded_atoms_when_clean_eV": -1.69, "largest_move_of_a_slab_atom_Å": 0.18, "wavenumbers_cm-1": "658i 25 30 41 67 77 94 98 117 140 166 242 283 297 330 340 355 381 385 427 452 469 510 539 560 594 641 678 691 746 770 774 808 824 832 841 843 867 871 891 918 925 938 978 990 998 1000 1025 1053 1084 1102 1128 1149 1166 1183 1220 1231 1249 1275 1280 1302 1322 1352 1389 1408 1412 1412 1442 1445 1515 2903 2914 2963 2980 2988 3027 3037 3039 3042 3068 3079 3092 3095 3105", "structure_Å": "Rh1 0.00 0.00 4.13; C2 -1.85 2.12 2.39; H3 -2.83 1.83 2.78; H4 -2.18 2.99 1.32; H5 -1.42 2.97 2.93; C6 -0.91 1.04 2.12; C7 -1.22 -0.41 2.14; H8 -2.15 -0.81 2.54; C9 0.07 -1.13 2.17; H10 0.16 -2.20 2.40; C11 1.16 -0.15 2.18; H12 2.20 -0.35 2.44; C13 0.56 1.20 2.14; H14 1.05 2.08 2.58; C15 0.18 0.86 6.04; H16 0.02 1.93 6.19; C17 -0.91 -0.07 6.03; H18 -1.94 0.26 6.17; C19 -0.55 -1.40 5.64; H20 -1.38 -2.08 5.40; C21 0.71 -2.05 6.15; H22 0.95 -2.91 5.50; H23 0.53 -2.47 7.16; C24 1.89 -1.05 6.16; H25 2.71 -1.42 5.53; H26 2.31 -0.95 7.18; C27 1.45 0.31 5.67; H28 2.25 1.02 5.45; Rh(s) -1.72 1.75 0.18; Rh(s) -1.71 -0.97 0.06; Rh(s) 1.04 -1.00 0.11; Rh(s) 1.02 1.75 0.06"}}, "notes": ["Rh(MeCp)(chd)* is taken as it lands from the gas, with no full bond from its Rh to the slab. A form with one may be much lower, and may be the one in which it lands on another face.", "Whatever has over nine atoms other than H is in a wider cell than the rest. Each energy is taken against its own cell's clean slab.", "In RPBE the reactant lies above the free molecule at this structure, so that method's rates here mean little."], "doubts": ["Some of these results are doubtful; see the notes after them."], "notes_on_the_results": {"doubts": ["Rh(cyclo[C(CH2)CHCHCHCH])(chd)* has a ring that lies on the slab, and holds its Rh by only one carbon, so it's well on the way to splitting."]}, "run_times": ["a search for a fragment's poses with the learned potential PET-MAD (153 atoms): 1,445 s on 16 vCPUs (Intel Xeon).", "a search for a step's saddles with the learned potential PET-MAD (153 atoms): 1,165 s on 16 vCPUs (AMD EPYC).", "rev-vdW-DF2 search for a saddle and its ends in our DFT code, with the learned potential PET-MAD choosing the steps, 2 runs (153 atoms): 3,000 to 3,805 s each on 16 vCPUs (AMD EPYC, Intel Xeon).", "rev-vdW-DF2 relaxation of a slab in our DFT code (125 atoms): 209 s on 16 vCPUs (Intel Xeon).", "a run of our DFT code that needed more memory, 2 runs (125 to 153 atoms): 220 to 1,071 s each on 16 vCPUs (AMD EPYC, Intel Xeon).", "rev-vdW-DF2 single point on a slab in our DFT code, with a search for lower electronic states, 2 runs (125 to 153 atoms): 503 to 957 s each on 32 vCPUs (AMD EPYC, Intel Xeon).", "r²SCAN+rVV10 single point on a slab in our DFT code, with a search for lower electronic states, 2 runs (125 to 153 atoms): 551 to 607 s each on 16 vCPUs (AMD EPYC, Intel Xeon).", "optB88-vdW single point on a slab in our DFT code, with a search for lower electronic states, 2 runs (125 to 153 atoms): 224 to 278 s each on 16 vCPUs (AMD EPYC).", "RPBE single point on a slab in our DFT code, with a search for lower electronic states, 2 runs (125 to 153 atoms): 101 to 138 s each on 16 vCPUs (AMD EPYC).", "rev-vdW-DF2 single point on a slab in our DFT code, with a search for lower electronic states (125 atoms): 273 s on 16 vCPUs (Intel Xeon).", "searches for saddles and their ends with a learned potential, and not DFT (153 atoms): 23 s on one shared H100.", "rev-vdW-DF2 force constants of an adsorbate by finite differences in our DFT code, 5 runs (153 atoms): 1,562 to 3,131 s each on 16 vCPUs (AMD EPYC, Intel Xeon)."]}